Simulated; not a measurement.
{"formula": "Cu2GeTeS2", "space_group": "Imm2", "property": "orbital make-up of the electronic states", "method": {"name": "r²SCAN, with Löwdin's projections of the states", "program": "our DFT code", "known_error": "In our tests on 61 crystals, our DFT code and VASP agreed within 0.05 eV on a centre and 1 point on a share nine times in ten, but another choice of orbitals often changes a share by 10 to 60% of itself, and typically moves a centre by 0.1 eV, or by 0.3 for an early metal's d and 0.7 for a metal's p."}, "notes": ["Our DFT code projects the states on free atoms' orbitals, made orthogonal by Löwdin's method, and our own script averages over energy, so counts and shares are approximate.", "A shell's centre is the mean energy of the middle 80% of its filled states, over all its element's atoms, and its marks are the means around their 10% and 90% points. Its count includes its share of the bonds, so a formally empty shell has one too.", "Energies are from the valence-band top, and states are counted down to −12 eV, or −17 for Ge 4s, Ge 4p, Te 5s, Te 5p and S 3p. A shell may have gaps between its marks, so its centre is a mean and needn't be a level. Weight in a distant band can pull a mark far out, and the centre too.", "The shares of the highest filled and the lowest empty state are means over any states that are degenerate with them. Those within 0.3 eV can differ, since a flatter band nearby can outweigh that state.", "The rest of the states lies in shells that aren't named, such as most elements' outer s, or in no orbital, as between the atoms. Most metals' empty p shells aren't projected on, so their neighbours' counts and shares take in part of that weight.", "These states are calculated without spin–orbit coupling, which would split Te 5p.", "The remaining notes are on the crystal's structure and ground state.", "r²SCAN puts Cu's and Ag's filled d levels too high, so such a compound's gap is typically 0.6 to 1.1 eV too narrow, and can close."], "structure": {"cell": {"a": 3.933, "b": 11.466, "c": 5.55}, "sites": [["Cu", "4d", 0, 0.3153, 0], ["Ge", "2a", 0, 0, 0.0869], ["Te", "2b", 0, 0.5, 0.2739], ["S", "4d", 0, 0.1706, 0.2858]], "relaxed_in": "r²SCAN", "starting_structure": "a calculated one, made by putting other elements into a structure from the Materials Project or the Crystallography Open Database and relaxing it with the learned potential PET-OMat"}, "values": {"filled_shells": {"Cu 3d": {"electrons_per_atom": 9.7, "centre_eV": -2.35, "lower_mark_eV": -4.2, "upper_mark_eV": -1.2}, "Ge 4s": {"electrons_per_atom": 1.4, "centre_eV": -10.48, "lower_mark_eV": -15.1, "upper_mark_eV": -5.3}, "Ge 4p": {"electrons_per_atom": 2.3, "centre_eV": null, "lower_mark_eV": null, "upper_mark_eV": -2.3}, "Te 5s": {"electrons_per_atom": 1.8, "centre_eV": -12.23, "lower_mark_eV": -13.3, "upper_mark_eV": -6.6}, "Te 5p": {"electrons_per_atom": 4.3, "centre_eV": -3.89, "lower_mark_eV": -7.0, "upper_mark_eV": -1.1}, "S 3p": {"electrons_per_atom": 4.8, "centre_eV": -4.53, "lower_mark_eV": -6.8, "upper_mark_eV": -1.2}}, "shares_within_0.3_eV_of_the_valence_band_top_percent": {"Cu 3d": 48, "S 3p": 41, "Te 5p": 7, "Ge 4p": 1, "the rest": 3}, "shares_within_0.3_eV_of_the_conduction_band_bottom_percent": {"Te 5p": 26, "Ge 4s": 25, "S 3p": 23, "Cu 3d": 8, "Ge 4p": 4, "Te 5s": 2, "the rest": 11}, "shares_of_the_highest_filled_state_percent": {"Cu 3d": 45, "S 3p": 41, "Te 5p": 12, "the rest": 2}, "shares_of_the_lowest_empty_state_percent": {"Te 5p": 25, "Ge 4s": 23, "S 3p": 17, "Cu 3d": 11, "Ge 4p": 9, "Te 5s": 5, "the rest": 11}}, "ground_state": {"method": "r²SCAN", "program": "our DFT code", "energy_above_hull_meV_per_atom": 25, "magnetic_order": "none"}, "notes_on_the_results": {"notes": ["Part of Ge 4p lies far down, among the s bands, which pull its lower mark down to −13.8 eV, and can pull its centre too, which comes out at −6.38 eV, so neither is given as a value."]}, "run_times": {"this_property": ["Our DFT code, r²SCAN single point with density of states (6 atoms, 8×8×8 k-mesh, 15×15×15 k-mesh for the density of states): 24 s on 16 vCPUs (AMD EPYC)."]}}